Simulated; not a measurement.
{"formula": "Na2PbI4", "space_group": "Cmmm", "property": "point defect", "of": {"defect": "Mg on Na's site"}, "method": {"name": "HSE06 supercell at one k-point, with the atoms held where r²SCAN+rVV10 left them after a search in PBEsol, and corrected for its size", "program": "VASP 6.6.1, with our DFT code for the band gap and the permittivities, and pydefect 0.10.1 for the correction"}, "notes": ["Charges from +1 to −3 were calculated, in a supercell of 56 atoms whose images lie 12.8 Å apart. There, at one mean-value k-point, away from Γ, VASP relaxed 20 defect structures with PBEsol, and then, with r²SCAN+rVV10, the best at each charge that the defect held. A relaxation stops, often at its first step in the second functional, once it is predicted to gain under 4 meV more in the first or 8 meV in the second, and that gain is counted. One that runs out of steps may have up to 50 meV left. The size correction (after Kumagai and Oba) uses a static permittivity of 6.7 to 13.7 by axis.", "In such a compound of Pb, HSE06's gap may be too wide as well as too narrow, and the levels' depths err with it.", "The remaining notes are on the crystal's structure and ground state.", "Without spin–orbit coupling, the gap in r²SCAN+rVV10 of a halide of Tl or Pb is typically about 10% too narrow.", "With spin–orbit coupling a gap in r²SCAN+rVV10 is usually too narrow, so it needn't be nearer the real one than the gap without."], "caution": "Some of these results are doubtful; see the notes after them.", "values": {"host_band_gap_eV": 3.57, "stable_charges": null, "transition_levels": [{"charges": "+1/-1", "above_valence_band_eV": null, "below_conduction_band_eV": null}, {"charges": "-1/-2", "above_valence_band_eV": null, "below_conduction_band_eV": null}, {"charges": "-2/-3", "above_valence_band_eV": null, "below_conduction_band_eV": null}]}, "structure": {"cell": {"a": 8.981, "b": 12.824, "c": 4.543}, "sites": [["Na", "4e", 0.25, 0.25, 0], ["Pb", "2c", 0.5, 0, 0.5], ["I", "4g", 0.2434, 0, 0], ["I", "4j", 0, 0.2481, 0.5]], "relaxed_in": "r²SCAN+rVV10", "starting_structure": "a calculated one from the Alexandria database"}, "ground_state": {"method": "r²SCAN+rVV10", "program": "our DFT code", "energy_above_hull_meV_per_atom": 2, "magnetic_order": "none"}, "notes_on_the_results": {"notes": ["VASP then ran HSE06 on five of the defect's structures and on the perfect cell, with the atoms held. Those are the states that were stable in r²SCAN or might become so, and the hybrid hasn't tested any other charge. The valence-band top is the perfect cell's highest level, moved by r²SCAN's step from its k-point to the true top, and the gap of 3.6 eV is HSE06's by our DFT code. These values leave out spin–orbit coupling, which narrows the ground state's gap by 0.64 eV.", "As the Fermi level rises through the gap, the defect's charge seems to go from +1 to −1, then −2, then −3. (+1/−1) isn't settled: at a charge of 0, the study in r²SCAN, with self-interaction taken out, traps its electron, and the hybrid binds it less than that study does, and by under 0.6 eV if at all, on a structure from that study. Whatever that state's energy, the charges +1 and −1 cross 3.11 eV above the valence-band top and 0.46 eV below the conduction-band bottom, so the donor level is at least that deep. The charge of −1 may not be stable at all, since the state at a charge of 0 may lie lower. (−1/−2) isn't settled, and came out 3.21 eV above the valence-band top and 0.36 eV below the conduction-band bottom. (−2/−3) isn't settled, and came out 3.45 eV above the valence-band top and 0.12 eV below the conduction-band bottom.", "Counting from the valence-band top, the study from r²SCAN+rVV10's energies, in the same gap, has (+1/0) at 2.76 eV; (0/−2) unsettled at 3.24 eV; (−2/−3) at 3.50 eV. That study's energy at a charge of 0 isn't plain r²SCAN's, whose self-interaction tends to spread a carrier. The trapped electron's energy is taken from its orbital, as calculated in the same structure without that carrier. Not all of that study's levels are settled.", "At a charge of +1, it has 6 I at 2.99 Å, where Na had 6 I at 3.20 Å. At a charge of −1, it has 5 I at 2.96 to 3.41 Å and 2 Pb at 3.10 to 3.45 Å, where Na had 6 I at 3.20 Å (of which 1 I is now 4.08 Å away), and lies 0.5 Å off the site, and one Pb atom has moved 1.4 Å towards the defect's site. At a charge of −2, with one unpaired electron and 69% of the atoms' spin on two Pb, it has 2 Pb at 2.96 to 3.47 Å and 5 I at 2.97 to 3.57 Å, where Na had 6 I at 3.20 Å (of which 1 I is now 4.05 Å away), and lies 0.5 Å off the site, and one Pb atom has moved 1.6 Å towards the defect's site. At a charge of −3, it has 1 Pb at 2.84 Å and 3 I at 2.97 to 3.07 Å, where Na had 6 I at 3.20 Å (of which 3 I are now 3.56 to 3.97 Å away), and lies 0.4 Å off the site, and one Pb atom has moved 1.8 Å towards the defect's site.", "With self-interaction taken out, the study in r²SCAN traps an electron 0.81 eV from the conduction-band bottom, at a charge of 0. Methods can differ by half an eV or more on such a carrier, even on one structure.", "That near the conduction-band bottom, and at so high a charge, (−2/−3) may not lie in the gap at all, given the error of the correction for the cell's size.", "These further numbers aren't settled. A state at a charge of 0 isn't counted, since a carrier is bound less than in r²SCAN with its self-interaction taken out. If it is counted, then by HSE06's own states, at +1, 0, −1, −2 and −3, the metastable (+1/0) lies 0.42 eV below the conduction-band bottom.", "This Mg has its usual valence at a charge of +1, so at −1, −2 and −3 the last electrons may be trapped on the host's atoms beside it, or lie in its own 3s shell. Only the nearest neighbours are listed, so longer bonds may be left out."], "on_the_method": {"known_error": "Twenty donors' levels were 0.13 eV from measured ones on average, but the eight deeper than 0.1 eV were 0.3 off and the worst 1.2."}}, "run_times": {"this_property": ["Our DFT code, r²SCAN single point, 2 runs (7 atoms): 7 s (32 k-points) and 9 s (144 k-points) on 4 vCPUs (Intel Xeon).", "Our DFT code, r²SCAN single point with band energies, 3 runs (7 atoms): from 6 s (105 k-points, bands at 4 k-points) to 9 s (32 k-points, bands at 64 k-points) on 4 vCPUs, summing to 22 s.", "Our DFT code, HSE06 single point with band energies (7 atoms, 36 k-points, bands at 5 k-points): 66 s on 16 vCPUs (Intel Xeon).", "Our DFT code, r²SCAN DFPT Γ-point phonons, permittivity and Born charges with their ground state (7 atoms, 32 k-points, 150-point k-mesh for the density and further k-points of its own for the field's response): 26 s on 16 vCPUs (Intel Xeon).", "pydefect, finite-size charge corrections, 32 runs: 2 to 4 s each on 4 vCPUs, summing to 71 s.", "Its runs, timed or not, include those on the perfect crystal, and the semilocal search for the defect's structures."]}}